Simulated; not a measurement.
{"formula": "GeSe2", "space_group": "I-42d", "property": "a dopant's or impurity's charge states, levels and formation energy", "of": {"defect": "P on Se's site"}, "series": ["Guests on Se's site in GeSe2 (I-42d)", "P on Se's site in different crystals"], "results": {"r²SCAN+rVV10": {"method": {"name": "r²SCAN+rVV10 supercell at one k-point, searched from several starting structures in PBEsol, corrected for its size, and set against HSE06's band edges, with the energies of the states that are stable or nearly so from a larger supercell of 96 atoms", "program": "VASP 6.6.1 for the supercells and the alignment of the band edges, and our DFT code for the host's permittivities, gap in HSE06 and competing phases, with our own scripts for the search, the relaxations and the size correction", "known_error": "As it's run here, 23 levels of single acceptors were 0.20 eV from measured ones on average, or 48% of their mean depth, and mostly too deep. It gave no value for 1 more, which may be the harder ones. The tests of the method as it's run here weren't blind: the calculation, and our rules for which values count, were refined after results on those cases had been seen, though nothing was fitted to them. With earlier builds and no larger supercell, a blind test missed our pass mark on 15 acceptors, whose depths were 0.20 eV from measured ones on average (75% of the mean depth), and mostly too large. Formation energies were checked only for 8 interstitial 3d metals in Si, and were 0.43 eV (16%) from measured ones on average, and mostly too low.", "formation_energies": "They are VASP's, all lowered by 0.02 eV, which is our DFT code's difference from it on single points at a charge of −1, each with its own elements. That is because VASP's PAW files here are lighter."}, "values": {"host_band_gap_in_HSE06_eV": 2.38, "stable_charges": [1, 0, -1], "transition_levels": [{"charges": "+1/0", "above_valence_band_eV": 0.35, "below_conduction_band_eV": 2.03}, {"charges": "0/-1", "above_valence_band_eV": 1.11, "below_conduction_band_eV": 1.26}], "formation_energy_with_fermi_level_at_valence_band_top_eV": {"+2": 1.3, "+1": 0.77, "0": 1.12, "-1": 2.23}, "formation_energy_with_fermi_level_in_mid_gap_eV": 1.04, "growth_for_these_energies": {"favours_the_defect": "most", "chemical_potentials_from_elements_at_0_K_eV": {"P": -0.03, "Se": -0.42}, "in_equilibrium_with": ["solid GePSe (structure by analogy)"]}, "unpaired_electrons": {"+1": 0, "0": 1, "-1": 0}, "capture_of_a_carrier": {"charge_before": 0, "captures": "electron", "zero_phonon_line_eV": 1.26, "relaxation_energy_eV": 0.3, "mean_phonon_energy_meV": 28, "huang_rhys_factor": 10.5, "classical_barrier_to_nonradiative_capture_eV": 0.78, "emission_peak_if_radiative_eV": 0.96, "emission_width_at_300_K_eV": 0.31}}, "bader_charges": {"method": "Bader's partition of r²SCAN+rVV10's density in our DFT code, on VASP's structures and spins, in units of e. They are usually much smaller than formal charges.", "by_the_cell's_charge": {"+1": {"guest": -0.11, "atom_that_it_replaces": -0.5, "nearest_neighbours": [{"element": "Ge", "count": 2, "mean_charge": 0.9, "in_the_perfect_crystal": 1.01}, {"element": "Se", "count": 1, "mean_charge": -0.33, "in_the_perfect_crystal": -0.5}]}, "0": {"guest": -0.26, "atom_that_it_replaces": -0.5, "nearest_neighbours": [{"element": "Ge", "count": 2, "mean_charge": 0.9, "in_the_perfect_crystal": 1.01}]}, "−1": {"guest": -0.49, "atom_that_it_replaces": -0.5, "nearest_neighbours": [{"element": "Ge", "count": 2, "mean_charge": 0.88, "in_the_perfect_crystal": 1.01}]}}}, "second_code": {"method": "Our DFT code repeated the stable states in r²SCAN+rVV10 as single points on VASP's structures and spins, with its own PAW files and its own energies of the elements. It then searched each for a lower electronic state, with the spin free and the atoms held. The structures, the band edges, any change in a larger supercell and any hydrogen-like estimate are taken from the first calculation, so those aren't checked.", "levels_above_valence_band": {"(+1/0)": {"VASP_eV": 0.35, "dft_eV": 0.38, "difference_as_percent_of_the_gap": 1.3}, "(0/−1)": {"VASP_eV": 1.11, "dft_eV": 1.09, "difference_as_percent_of_the_gap": -1.0}}, "formation_energy_from_the_elements_in_mid_gap": {"VASP_eV": 1.45, "dft_eV": 1.44, "difference_as_percent": -1.2}, "search_by_charge": {"+1": "It found no state more than 0.05 eV lower.", "0": "It found no state more than 0.05 eV lower.", "−1": "It found no state more than 0.05 eV lower."}}, "g0w0": {"method": "Our DFT code ran G₀W₀ from r²SCAN, without spin–orbit coupling, on the host's own cell, with a k-mesh of 4×4×4, and on the defect's closed shells, with the supercell's 48 sites and one k-point. A closed shell's quasiparticle gives the level with the atoms held, and our own code corrects that for the cell's size, taking its charge as a point. VASP's energy of the relaxation that follows is added where an electron leaves, and subtracted where one arrives. A level that takes several electrons at once is the mean of its steps. These levels weren't converged in the cell's size or checked against measurements, and a d or f level can depend strongly on the functional from which G₀W₀ starts.", "host's_gap_eV": 2.7, "levels": {"(+1/0)": {"r²SCAN+rVV10's_level_as_percent_of_HSE06's_gap": 15, "G₀W₀'s_level_above_its_valence_band_eV": 0.61, "as_percent_of_its_gap": 23, "steps": [{"from_charge": 1, "to_charge": 0, "G₀W₀'s_level_with_the_atoms_held_eV": 2.27, "r²SCAN+rVV10's_relaxation_energy_eV": 1.8, "change_in_a_larger_supercell_eV": 0.13}]}, "(0/−1)": {"r²SCAN+rVV10's_level_as_percent_of_HSE06's_gap": 47, "G₀W₀'s_level_above_its_valence_band_eV": 1.29, "as_percent_of_its_gap": 48, "steps": [{"from_charge": -1, "to_charge": 0, "G₀W₀'s_level_with_the_atoms_held_eV": 1.01, "r²SCAN+rVV10's_relaxation_energy_eV": 0.25, "change_in_a_larger_supercell_eV": 0.04}]}}}}, "HSE06": {"method": {"name": "HSE06 supercell at one k-point, with the atoms relaxed from where r²SCAN+rVV10 left them after a search in PBEsol, and corrected for its size, with r²SCAN+rVV10's changes of energy in a larger supercell of 96 atoms", "program": "Our DFT code, after the semilocal runs in VASP 6.6.1, with our own scripts for the search, the relaxations and the size correction", "known_error": "As it's run here, 22 levels of single acceptors were 0.12 eV from measured ones on average, or 29% of their mean depth. It gave no value for 2 more, which may be the harder ones. The tests of the method as it's run here weren't blind: the calculation, and our rules for which values count, were refined after results on those cases had been seen, though nothing was fitted to them."}, "values": {"host_band_gap_eV": 2.45, "stable_charges": [1, 0, -1], "transition_levels": [{"charges": "+1/0", "above_valence_band_eV": 0.57, "below_conduction_band_eV": 1.88}, {"charges": "0/-1", "above_valence_band_eV": 1.15, "below_conduction_band_eV": 1.29}], "capture_of_a_carrier": {"charge_before": 0, "captures": "electron", "zero_phonon_line_eV": 1.29, "relaxation_energy_eV": 0.29, "mean_phonon_energy_meV": 31, "huang_rhys_factor": 9.5, "classical_barrier_to_nonradiative_capture_eV": 0.85, "emission_peak_if_radiative_eV": 1.0, "emission_width_at_300_K_eV": 0.31}}}, "DD-RSH-CAM": {"method": {"name": "DD-RSH-CAM supercell at one k-point, with the atoms relaxed from where r²SCAN+rVV10 left them after a search in PBEsol, and corrected for its size, with r²SCAN+rVV10's changes of energy in a larger supercell of 96 atoms", "program": "Our DFT code, after the semilocal runs in VASP 6.6.1, with our own scripts for the search, the relaxations and the size correction", "known_error": "As it's run here, 20 levels of single acceptors were 0.53 eV from measured ones on average, or 122% of their mean depth, and mostly too deep. We count that as a miss. It gave no value for 4 more, which may be the harder ones. The tests of the method as it's run here weren't blind: the calculation, and our rules for which values count, were refined after results on those cases had been seen, though nothing was fitted to them."}, "values": {"host_band_gap_eV": 2.85, "stable_charges": [1, 0, -1], "transition_levels": [{"charges": "+1/0", "above_valence_band_eV": 0.74, "below_conduction_band_eV": 2.11}, {"charges": "0/-1", "above_valence_band_eV": 1.37, "below_conduction_band_eV": 1.48}], "capture_of_a_carrier": {"charge_before": 0, "captures": "electron", "zero_phonon_line_eV": 1.48, "relaxation_energy_eV": 0.31, "mean_phonon_energy_meV": 32, "huang_rhys_factor": 9.8, "classical_barrier_to_nonradiative_capture_eV": 1.1, "emission_peak_if_radiative_eV": 1.17, "emission_width_at_300_K_eV": 0.32}}}}, "agreement": "The functionals r²SCAN+rVV10, HSE06 and DD-RSH-CAM agree that this defect can turn positive (a donor level) or negative (an acceptor level), and that it is stable at a charge of +1, 0 and −1. A level counts here however deep it is, and needn't dope the crystal. Of the levels that can be compared, (+1/0) differs most: r²SCAN+rVV10, HSE06 and DD-RSH-CAM put it 15%, 23% and 26% of the way up their gaps, and differ by 11% of the gap. These results aren't independent: the hybrids start from r²SCAN+rVV10's structures and spins, or from each other's, and try no other charge, and r²SCAN+rVV10 takes HSE06's band edges.", "formation_energy_from_the_elements_in_mid_gap": {"about": "The guest comes from its element at 0 K, and any atom that it replaces returns to its own, so no compound limits their chemical potentials. The Fermi level is in the middle of HSE06's gap, and each method has its own lowest charge there. The elements have r²SCAN's structures and magnetic orders in each method, but for weak moments and moves worth under 0.05 eV, and any change that r²SCAN found in a larger supercell is added in each. Unless it's noted otherwise, the r²SCAN and rev-vdW-DF2 values are VASP's, shifted by our DFT code's difference from it on single points in r²SCAN. The HSE06 value comes from the same code and supercells as its levels, with no dispersion forces. The rev-vdW-DF2 value comes from single points in VASP on r²SCAN's structures and spins, at each charge within 0.5 eV of the lowest in r²SCAN. HSE06's and rev-vdW-DF2's formation energies haven't been checked against measurements.", "r²SCAN+rVV10": {"program": "VASP, shifted towards our DFT code", "charge": -1, "energy_eV": 1.44}, "HSE06": {"program": "our DFT code", "charge": -1, "energy_eV": 1.51, "by_charge_with_fermi_level_at_valence_band_top_eV": {"+1": 1.02, "0": 1.58, "−1": 2.74}}, "rev-vdW-DF2": {"program": "VASP, shifted towards our DFT code", "charge": -1, "energy_eV": 1.34}, "agreement": {"on_the_sign": "they agree", "spread_eV": 0.17, "spread_as_percent_of_the_mean_size": 12}}, "explaining_quantities": {"about": "These are for the first supercell, and the charges that came out stable, except those whose energy is only an estimate. Each functional relaxes from the last one's structure, and stops once it's predicted to gain under 8 meV more (16 in r²SCAN, after its first step), so distances may be a few hundredths of an Å off its own minimum, or still the last one's. One k-point can split bonds that should be equal, by as much as 6% for a soft centre in a narrow gap, and so a splitting of that size doesn't show a real distortion. A guest's move off its site may be false too. Orbitals are Kohn–Sham ones at the supercell's one k-point, which misses the band edges, and count from that functional's own valence-band top with no correction for the cell's charge, so they aren't transition levels. The nearest atoms needn't all be bonded.", "host_band_edges_on_r²SCAN+rVV10's_structure_with_the_mean_potentials_aligned": {"r²SCAN+rVV10": {"valence_band_top_eV": 0.0, "conduction_band_bottom_eV": 1.8}, "HSE06": {"valence_band_top_eV": -0.28, "conduction_band_bottom_eV": 2.09}}, "host_static_permittivity_in_r²SCAN_principal_values": [9.4, 9.4, 10.5], "r²SCAN+rVV10": {"moments_and_shares": "within VASP's atomic spheres", "nearest_atoms_of_the_replaced_atom_Å": {"Ge": [2.37, 2.37]}, "by_charge": {"+1": {"nearest_atoms_Å": {"Ge": [2.29, 2.4], "Se": [2.37]}, "guest_off_its_site_Å": 0.91, "largest_move_of_a_host_atom_Å": 0.91, "the_cell's_moment_μB": 0, "highest_filled_orbital": {"eV": -0.16, "percent_on_the_guest": 0}, "lowest_empty_orbital": {"eV": 1.78, "percent_on_the_guest": 5}}, "0": {"nearest_atoms_Å": {"Ge": [2.32, 2.33]}, "guest_off_its_site_Å": 0.22, "largest_move_of_a_host_atom_Å": 0.13, "the_cell's_moment_μB": 1, "moment_on_the_guest_μB": 0.34, "highest_filled_orbital": {"eV": -0.1, "percent_on_the_guest": 3}, "lowest_empty_orbital": {"eV": 0.89, "percent_on_the_guest": 49}}, "-1": {"nearest_atoms_Å": {"Ge": [2.25, 2.25]}, "guest_off_its_site_Å": 0.08, "largest_move_of_a_host_atom_Å": 0.17, "the_cell's_moment_μB": 0, "highest_filled_orbital": {"eV": 0.53, "percent_on_the_guest": 47}, "lowest_empty_orbital": {"eV": 2.13, "percent_on_the_guest": 1}}}}, "HSE06": {"moments_and_shares": "Hirshfeld's and Voronoi's, in our DFT code", "nearest_atoms_of_the_replaced_atom_Å": {"Ge": [2.36, 2.36]}, "by_charge": {"+1": {"nearest_atoms_Å": {"Ge": [2.28, 2.39], "Se": [2.36]}, "guest_off_its_site_Å": 0.9, "largest_move_of_a_host_atom_Å": 0.9, "the_cell's_moment_μB": 0, "highest_filled_orbital": {"eV": -0.2, "percent_on_the_guest": 1}, "lowest_empty_orbital": {"eV": 2.42, "percent_on_the_guest": 4}}, "0": {"nearest_atoms_Å": {"Ge": [2.33, 2.33]}, "guest_off_its_site_Å": 0.19, "largest_move_of_a_host_atom_Å": 0.12, "the_cell's_moment_μB": 1, "moment_on_the_guest_μB": 0.69, "highest_filled_orbital": {"eV": -0.11, "percent_on_the_guest": 3}, "lowest_empty_orbital": {"eV": 1.39, "percent_on_the_guest": 57}}, "-1": {"nearest_atoms_Å": {"Ge": [2.24, 2.24]}, "guest_off_its_site_Å": 0.09, "largest_move_of_a_host_atom_Å": 0.18, "the_cell's_moment_μB": 0, "highest_filled_orbital": {"eV": 0.6, "percent_on_the_guest": 55}, "lowest_empty_orbital": {"eV": 2.79, "percent_on_the_guest": 0}}}}, "DD-RSH-CAM": {"moments_and_shares": "Hirshfeld's and Voronoi's, in our DFT code", "nearest_atoms_of_the_replaced_atom_Å": {"Ge": [2.36, 2.36]}, "by_charge": {"+1": {"nearest_atoms_Å": {"Ge": [2.28, 2.4], "Se": [2.36]}, "guest_off_its_site_Å": 0.9, "largest_move_of_a_host_atom_Å": 0.9, "the_cell's_moment_μB": 0, "highest_filled_orbital": {"eV": -0.2, "percent_on_the_guest": 1}, "lowest_empty_orbital": {"eV": 2.84, "percent_on_the_guest": 4}}, "0": {"nearest_atoms_Å": {"Ge": [2.33, 2.34]}, "guest_off_its_site_Å": 0.19, "largest_move_of_a_host_atom_Å": 0.11, "the_cell's_moment_μB": 1, "moment_on_the_guest_μB": 0.7, "highest_filled_orbital": {"eV": -0.11, "percent_on_the_guest": 4}, "lowest_empty_orbital": {"eV": 1.76, "percent_on_the_guest": 58}}, "-1": {"nearest_atoms_Å": {"Ge": [2.24, 2.24]}, "guest_off_its_site_Å": 0.1, "largest_move_of_a_host_atom_Å": 0.18, "the_cell's_moment_μB": 0, "highest_filled_orbital": {"eV": 0.67, "percent_on_the_guest": 56}, "lowest_empty_orbital": {"eV": 3.2, "percent_on_the_guest": 1}}}}}, "structure": {"host": {"relaxed_in": "r²SCAN+rVV10", "relaxed_by": "our DFT code", "cell": {"a": 5.793, "c": 9.642}, "sites": [["Ge", "4a", 0, 0, 0], ["Se", "8d", 0.2477, 0.25, 0.125]], "starting_structure": "a calculated one from the Materials Project"}, "defect_in_r²SCAN+rVV10": {"supercell_vectors_Å": [[-11.586, 0.0, 0.0], [0.0, -11.586, 0.0], [-5.793, -5.793, 9.642]], "the_16_nearest_atoms_from_the_guest_by_charge_Å": {"+1": [["Ge", -0.76, 0.43, 2.12], ["Se", -1.82, 1.51, 0.11], ["Ge", -1.09, -1.96, -0.87], ["Se", 0.63, 2.21, -2.25], ["Se", -2.58, -0.69, -2.21], ["Ge", -0.76, 3.56, -0.91], ["Se", 0.44, 2.16, 3.11], ["Se", 0.47, -3.43, -1.89], ["Se", -2.54, -0.79, 2.96], ["Se", 3.37, -0.65, -2.04], ["Se", 3.39, 2.2, 0.31], ["Ge", 1.89, -2.07, -3.22], ["Se", 3.3, -0.7, 2.63], ["Se", -2.41, -3.52, 0.35], ["Se", 0.51, -3.6, 2.67], ["Se", 0.46, -0.71, -4.53]], "0": [["Ge", -1.46, -1.23, -1.33], ["Ge", -1.41, 1.54, 1.04], ["Se", -0.09, -2.7, 2.26], ["Se", 2.74, 0.17, -2.47], ["Se", -2.93, 0.16, 2.27], ["Se", 2.86, 0.21, 2.35], ["Se", -0.12, -2.73, -2.61], ["Se", -0.07, 3.05, 2.3], ["Se", -2.94, 0.22, -2.51], ["Se", 2.86, -2.73, -0.12], ["Se", -0.05, 3.06, -2.54], ["Se", -2.94, -2.7, -0.17], ["Ge", 1.39, 1.66, 3.53], ["Se", -2.88, 3.01, -0.13], ["Ge", 1.38, -1.3, -3.74], ["Se", 2.87, 3.09, -0.08]], "-1": [["Ge", -1.42, -1.36, -1.08], ["Ge", -1.43, 1.3, 1.15], ["Se", -0.03, 2.84, -2.33], ["Se", -0.09, 2.81, 2.45], ["Se", -0.09, -2.88, -2.39], ["Se", -0.03, -2.9, 2.4], ["Se", 2.85, -0.03, 2.47], ["Se", 2.89, -0.05, -2.44], ["Se", -2.96, -0.05, -2.38], ["Se", -2.96, -0.03, 2.44], ["Se", 2.86, 2.86, 0.04], ["Se", 2.84, -2.93, 0.02], ["Se", -2.96, 2.87, 0.1], ["Ge", 1.38, -1.49, -3.59], ["Ge", 1.38, 1.42, 3.64], ["Se", -2.93, -2.94, -0.04]]}}}, "notes": {"on all the methods": ["Charges from +3 to −1 were calculated, in a supercell of 48 atoms whose images lie 11.6 Å apart. There, at one mean-value k-point, away from Γ, VASP relaxed 75 defect structures with PBEsol, and then, with r²SCAN+rVV10, the best at each charge that the defect held. A relaxation stops, often at its first step in the second functional, once it is predicted to gain under 4 meV more in the first or 8 meV in the second (16 after its first step), and that gain is counted. One that runs out of steps may have up to 50 meV left. The size correction (after Kumagai and Oba) uses a static permittivity of 9.4 to 10.5 by axis. Of the structures in PBEsol, 40 began from random distortions, at charges of +2, +1, 0 and −1, and three of these came to no usable end. Where PBEsol left other forms near the best there, the lowest few were relaxed in r²SCAN+rVV10 too. Last, six in PBEsol began from the best structure of a nearby charge. That stage found no clearly lower state that is counted. Since the first supercell's size can decide between close structures, three more of them, at charges of +1 and −1, were relaxed in r²SCAN+rVV10 in a larger one too. For the charge +1 such a structure lies 0.14 eV (6% of HSE06's gap) below the earlier choice there, and about level with it in the first supercell. It takes that one's place in both cells. A structure that was replaced didn't go on to the hybrids, in which it could be the lower.", "Only the nearest neighbours are listed, so longer bonds may be left out.", "Every value leaves out spin–orbit coupling, which in r²SCAN+rVV10 narrows the host's gap by 0.06 eV (4%).", "The host was relaxed with its symmetry kept. On a coarser k-mesh that both codes took, VASP's gap with the supercell's PAW files differs from our DFT code's in HSE06 by +0.000 eV (+0.0%), and in DD-RSH-CAM by −0.019 eV (−0.7%).", "DD-RSH-CAM's share of exact exchange comes from the electronic permittivity in r²SCAN, and wasn't made self-consistent. Fitted to the screening in the random-phase approximation on r²SCAN's bands, its inverse range is 1.19 Å⁻¹.", "The search can still miss a lower structure. In 91 settled defects of a random sample, twelve further random starting structures at each charge that they held lowered the least energy at some Fermi level by over 0.1 eV in 11, in r²SCAN's first supercell. The median of those falls was 0.4 eV (17% of the gap), and the largest 1.9 eV. Counting unstable charges too, 27 of 424 states fell by over 0.1 eV. This record's values include no such further random structures.", "To scale any error here, 0.1 eV is 4.2% of this crystal's gap in HSE06. The tests and other runs of ours that the methods' notes cite mostly used earlier builds of the programs."], "on r²SCAN+rVV10": ["Aligned by the mean electrostatic potential, HSE06's valence-band top lies 0.28 eV below r²SCAN+rVV10's, and its conduction-band bottom 0.29 eV above r²SCAN+rVV10's, whose gap is 1.80 eV with the supercell's settings. Unless it is said below, a deep level stays put while those edges move, so its depth changes by that edge's shift.", "With r²SCAN+rVV10, VASP also relaxed the states that are stable or nearly so in a larger supercell, of 96 atoms whose images lie 15.1 Å apart, and corrected them likewise. That changed their energies by −0.15 eV at +1, −0.02 eV at 0 and +0.02 eV at −1. The results include those changes, while the structures and the relaxation that follows a capture are the first cell's. Any other charge takes the change of the nearest one that was repeated, or of that one's earlier structure where the larger cell chose another. Counting from the valence-band top, and with the structures that the larger cell chose, the first cell alone gave (+1/0) at 0.22 eV; (0/−1) at 1.08 eV. A still larger cell might move (+1/0) by up to as much again, either way.", "At a charge of −1, it has 2 Ge at 2.25 Å, where Se had 2 Ge at 2.37 Å. At a charge of 0, with one unpaired electron and 64% of the atoms' spin on one P, it has 2 Ge at 2.33 Å, where Se had 2 Ge at 2.37 Å. At a charge of +1, it has 2 Ge at 2.29 to 2.40 Å and 1 Se at 2.37 Å, where Se had 2 Ge at 2.37 Å, and lies 0.9 Å off the site, and one Se atom has moved 0.9 Å towards the defect's site.", "At a charge of 0 the defect can capture an electron from the conduction-band bottom, which frees 1.26 eV. The atoms then move, by 4.0 amu^½ Å in mass-weighted distance, and give 0.30 eV to phonons, so the emission peaks at 0.96 eV. Of that relaxation, 0.07 eV is the correction for the cell's size, mostly for the ions' polarisation beyond it. The motion and its forces are only those within the cell. By the forces that set off that motion, the phonons' mean energy is 28 meV, and so the Huang–Rhys factor is 10. That makes the band 0.22 eV wide at half its height in the cold, and 0.31 eV at 300 K. The two states' parabolas cross 0.78 eV up, which is the classical barrier to capture without light. Any error in HSE06's gap passes into these energies. Stiff modes rule the phonons' mean energy, so the Huang–Rhys factor is a lower bound. In our tests of an earlier version of this method in GaN, emission peaks were 0.15 to 0.9 eV too low, or 4 to 26% of its gap.", "These numbers aren't settled, and are only for information. With the Fermi level at the valence-band top, the formation energy came out at 2.15 eV at a charge of +3.", "With the Fermi level less than 0.14 eV below the conduction-band bottom its energy is below zero, so it would form until it had pushed the Fermi level back.", "At a charge of +2, where it isn't stable, the last carriers may be the band's own, which only so small a cell holds near the defect.", "The chemical potentials rest on energies at 0 K in r²SCAN+rVV10, by our DFT code, of the elements, the host and any competing phases, each relaxed within its symmetry and searched for lower magnetic states in small cells. Those phases were picked from lists of known and predicted crystals by earlier calculations and learned potentials' estimates, so one may have been missed. Unmeasured cells that seem to be only the host with a little of the guest weren't counted.", "The formation energy depends only on the difference between the two chemical potentials, and other pairs may give the same.", "The potentials depend on a compound of which our lists have no measured structure. If it isn't really so stable, the defect would usually cost less."], "on HSE06": ["Our DFT code then relaxed the perfect cell and five of the defect's structures in HSE06, on the same lattice but without dispersion forces. The perfect cell's atoms moved by up to 0.02 Å, which gained 0.05 eV, and the defect's structures were given the same moves beforehand. The valence-band top and the gap of 2.44 eV are HSE06's by our DFT code for the crystal's own cell, whose atoms were relaxed likewise, but on a k-mesh and with its symmetry kept. That widened the gap by 0.07 eV.", "At each structure's end our DFT code searched for a lower electronic state, with the net spin free. The atoms were held in that search, so it can miss a state that is lower only once they have moved. For the states that count it found none more than 0.03 eV lower.", "With r²SCAN+rVV10, VASP also relaxed the states that are stable or nearly so in a larger supercell, of 96 atoms whose images lie 15.1 Å apart, and corrected them likewise. That changed their energies by −0.15 eV at +1, −0.02 eV at 0 and +0.02 eV at −1. HSE06 wasn't run in that cell, and its energies at those charges are given the same changes. A still larger cell might move a level by up to as much again, either way. Any other charge takes the change of the nearest one that was repeated, or of that one's earlier structure where the larger cell chose another.", "As the Fermi level rises through the gap, the defect's charge goes from +1 to 0, then −1. (+1/0) lies 0.57 eV above the valence-band top and 1.88 eV below the conduction-band bottom. (0/−1) lies 1.15 eV above the valence-band top and 1.29 eV below the conduction-band bottom.", "Counting from the valence-band top, the study from r²SCAN+rVV10's energies, in HSE06's gap of 2.38 eV on r²SCAN's structure, has (+1/0) at 0.35 eV; (0/−1) at 1.11 eV.", "At a charge of −1, it has 2 Ge at 2.24 Å, where Se had 2 Ge at 2.36 Å. At a charge of 0, with one unpaired electron and 69% of the atoms' spin on one P, it has 2 Ge at 2.33 Å, where Se had 2 Ge at 2.36 Å. At a charge of +1, it has 2 Ge at 2.28 to 2.39 Å and 1 Se at 2.36 Å, where Se had 2 Ge at 2.36 Å, and lies 0.9 Å off the site, and one Se atom has moved 0.9 Å towards the defect's site.", "At a charge of +3 it can rearrange, but the best such structure that was found misses being stable by 0.63 eV where it comes nearest: it has 1 Se at 2.35 Å and 2 Ge at 2.37 to 2.42 Å, where Se had 2 Ge at 2.36 Å, and lies 1.4 Å off the site, and 2 Se atoms have moved 1.0 to 1.1 Å towards the defect's site, and two Se have formed a bond of 2.37 Å.", "The defect's own relaxation in HSE06 gained 0.29 eV at +3, 0.05 eV at +2, 0.02 eV at +1, 0.02 eV at 0 and 0.02 eV at −1.", "At a charge of 0 the defect can capture an electron from the conduction-band bottom, which frees 1.29 eV. The atoms then move, by 3.3 amu^½ Å in mass-weighted distance, and give 0.29 eV to phonons, so the emission peaks at 1.00 eV. Of that relaxation, 0.06 eV is the correction for the cell's size, mostly for the ions' polarisation beyond it. The motion and its forces are only those within the cell. By the forces that set off that motion, the phonons' mean energy is 31 meV, and so the Huang–Rhys factor is 9.5. That makes the band 0.23 eV wide at half its height in the cold, and 0.31 eV at 300 K. The two states' parabolas cross 0.85 eV up, which is the classical barrier to capture without light. Any error in HSE06's gap passes into these energies. Stiff modes rule the phonons' mean energy, so the Huang–Rhys factor is a lower bound. This hybrid's light, as it's calculated here, wasn't checked against measurement.", "HSE06 often makes so wide a gap too narrow, by a few tenths of an eV or, in the widest, by over 2 eV, so levels may lie further from one edge or both than is given, and one just inside the true gap may be missed."], "on DD-RSH-CAM": ["Our DFT code then relaxed the perfect cell and five of the defect's structures in DD-RSH-CAM, on the same lattice but without dispersion forces. The perfect cell's atoms moved by up to 0.02 Å, which gained 0.07 eV, and the defect's structures were given the same moves beforehand. The valence-band top and the gap of 2.85 eV are DD-RSH-CAM's by our DFT code for the crystal's own cell, whose atoms were relaxed likewise, but on a k-mesh and with its symmetry kept. That widened the gap by 0.09 eV. DD-RSH-CAM's share of exact exchange falls from 100% at short range to 14% at long range, which is the inverse of the crystal's electronic permittivity, and is half way between at 0.4 Å.", "At each structure's end our DFT code searched for a lower electronic state, with the net spin free. The atoms were held in that search, so it can miss a state that is lower only once they have moved. For the states that count it found none more than 0.03 eV lower.", "With r²SCAN+rVV10, VASP also relaxed the states that are stable or nearly so in a larger supercell, of 96 atoms whose images lie 15.1 Å apart, and corrected them likewise. That changed their energies by −0.15 eV at +1, −0.02 eV at 0 and +0.02 eV at −1. DD-RSH-CAM wasn't run in that cell, and its energies at those charges are given the same changes. A still larger cell might move a level by up to as much again, either way. Any other charge takes the change of the nearest one that was repeated, or of that one's earlier structure where the larger cell chose another.", "As the Fermi level rises through the gap, the defect's charge goes from +1 to 0, then −1. (+1/0) lies 0.74 eV above the valence-band top and 2.11 eV below the conduction-band bottom. (0/−1) lies 1.37 eV above the valence-band top and 1.48 eV below the conduction-band bottom.", "Counting from the valence-band top, the study from r²SCAN+rVV10's energies, in HSE06's gap of 2.4 eV, has (+1/0) at 0.35 eV; (0/−1) at 1.11 eV. That puts (+1/0) 2.03 eV and (0/−1) 1.26 eV below HSE06's conduction-band bottom.", "At a charge of −1, it has 2 Ge at 2.24 Å, where Se had 2 Ge at 2.36 Å. At a charge of 0, with one unpaired electron and 69% of the atoms' spin on one P, it has 2 Ge at 2.33 Å, where Se had 2 Ge at 2.36 Å. At a charge of +1, it has 2 Ge at 2.28 to 2.40 Å and 1 Se at 2.36 Å, where Se had 2 Ge at 2.36 Å, and lies 0.9 Å off the site, and one Se atom has moved 0.9 Å towards the defect's site.", "At a charge of +3 it can rearrange, but the best such structure that was found misses being stable by 0.27 eV where it comes nearest: it has 1 Se at 2.34 Å and 2 Ge at 2.37 to 2.42 Å, where Se had 2 Ge at 2.36 Å, and lies 1.4 Å off the site, and 2 Se atoms have moved 1.0 to 1.1 Å towards the defect's site, and two Se have formed a bond of 2.37 Å.", "The defect's own relaxation in DD-RSH-CAM gained 0.33 eV at +3, 0.05 eV at +2, 0.02 eV at +1, 0.01 eV at 0 and 0.01 eV at −1.", "At a charge of 0 the defect can capture an electron from the conduction-band bottom, which frees 1.48 eV. The atoms then move, by 3.4 amu^½ Å in mass-weighted distance, and give 0.31 eV to phonons, so the emission peaks at 1.17 eV. Of that relaxation, 0.07 eV is the correction for the cell's size, mostly for the ions' polarisation beyond it. The motion and its forces are only those within the cell. By the forces that set off that motion, the phonons' mean energy is 32 meV, and so the Huang–Rhys factor is 9.8. That makes the band 0.23 eV wide at half its height in the cold, and 0.32 eV at 300 K. The two states' parabolas cross 1.1 eV up, which is the classical barrier to capture without light. Any error in DD-RSH-CAM's gap passes into these energies. Stiff modes rule the phonons' mean energy, so the Huang–Rhys factor is a lower bound. This hybrid's light, as it's calculated here, wasn't checked against measurement."]}, "run_times": ["HSE06 single point, with a search for lower states, in our DFT code, 2 runs (48 atoms): 66 to 146 s each on 8 vCPUs (AMD EPYC).", "HSE06 relaxation, with a search for lower states, in our DFT code, 7 runs (48 atoms): 101 to 832 s each on 8 vCPUs (AMD EPYC, Intel Xeon).", "HSE06 band edges of the host in our DFT code (6 atoms): 10 s on 16 vCPUs (AMD EPYC).", "HSE06 relaxation of the host's own cell in our DFT code (6 atoms): 11 s on 8 vCPUs (AMD EPYC).", "HSE06 band edges of the host in our DFT code (6 atoms): 81 s on 8 vCPUs (Intel Xeon).", "DD-RSH-CAM single point, with a search for lower states, in our DFT code, 2 runs (48 atoms): 128 to 196 s each on 8 vCPUs (AMD EPYC).", "DD-RSH-CAM relaxation, with a search for lower states, in our DFT code, 7 runs (48 atoms): 168 to 815 s each on 8 vCPUs (AMD EPYC).", "DD-RSH-CAM band edges of the host in our DFT code (6 atoms): 13 s on 16 vCPUs (AMD EPYC).", "DD-RSH-CAM relaxation of the host's own cell in our DFT code (6 atoms): 17 s on 8 vCPUs (AMD EPYC).", "DD-RSH-CAM band edges of the host in our DFT code (6 atoms): 32 s on 8 vCPUs (Intel Xeon).", "HSE06 single point of a reference in our DFT code, 2 runs (3 to 4 atoms): 9 to 17 s each on 8 vCPUs (AMD EPYC).", "r²SCAN+rVV10 single point, with a search for lower states, in our DFT code, 4 runs (48 atoms): 47 to 77 s each on 8 vCPUs (AMD EPYC).", "r²SCAN+rVV10 single point of a reference in our DFT code, 2 runs (3 to 4 atoms): 3 to 10 s each on 8 vCPUs (AMD EPYC, Intel Xeon).", "G₀W₀ of the host in our DFT code (6 atoms): 13 s on 16 vCPUs (AMD EPYC).", "G₀W₀ of a doped supercell in our DFT code, 2 runs (48 atoms): 51 to 77 s each on 16 vCPUs (AMD EPYC)."]}